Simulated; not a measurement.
{"material": "amorphous Ta₆₄Ba₃₆ oxide", "nominal_atomic_percent": {"Ba": 12.16, "O": 66.22, "Ta": 21.62}, "how_its_cells_were_made": "The learned potential PET-MAD-S 1.6 cooled 6 melts of about 102 atoms (starting temperature 4300 to 4500 K) at 94 to 99 K/ps, with its pressure corrected to DFT's, to 45% of their starting temperature, and then to 300 K in a few ps. VASP, in r²SCAN+rVV10 without spin, then relaxed each glass's atoms and volume at 0 K. Springs kept the hot anions from pairing. So fast a quench leaves more disorder than a real glass has, and the composition may really crystallise or unmix.", "cells": 6, "density": {"method": "The volume that VASP's r²SCAN+rVV10 gave after the learned potential's quench.", "known_error": "It was 4% from the measured density (root mean square) in 45 oxide glasses and dense films.", "g_per_cm3": 6.88}, "thermal_conductivity": {"method": "Calculated by the harmonic theory of Allen and Feldman, in r²SCAN+rVV10 without spin, by our plane-wave PAW DFT code. That relaxed each cell's atoms again at its volume, to 0.003 eV/Å, and found its force constants by perturbation theory, at 500 eV and Γ. They were interpolated to 4×4×4 wavevectors, with the long-ranged forces of the Born charges. A mode's diffusivity sums its couplings to the others by the heat flux, and we gave that sum's delta function a Gaussian's standard deviation of 0.89 to 0.95 meV, which is four spacings of the lower half of the modes. The modes have Bose–Einstein statistics, and the structure is frozen at every temperature. Anharmonicity, the long free paths of sound waves, any electrons' heat and a film's interfaces are left out.", "known_error": "It usually reads low, and it failed its check on films. For about 55 bulk oxide glasses at room temperature, it gave a median 0.8 of the measured value, and 0.65 to 1.1 for eight in ten. About a quarter of those were measured as diffusivities, which we multiplied by our own heat capacities. For 19 oxide and nitride films the median was 0.8 too, but that range was 0.5 to 1.6, and it predicted the changes between one laboratory's films no better than assuming none. In–Zn and In–Ga–Zn oxides read 0.45 to 0.75, and no oxide of Hf or Zr could be checked. Other temperatures are nearly unchecked, and the cold values can be much lower still, as Si₃N₄'s was at 100 K.", "numerical_tests": "In tests on three to fourteen oxide cells each, other k-points, a higher cutoff or HSE06 moved the value at 300 K by under 2%. Twice the atoms moved Al₂O₃'s by 2%, and SiO₂'s by −1 ± 8%. VASP's force constants, with our own sum, agreed within 3% in two cells.", "cautions": ["Some of these results are doubtful; see the notes after them."], "at_300_k_w_per_m_k": 0.507, "its_standard_error_over_the_cells": 0.02, "by_cell_at_300_k_w_per_m_k": {"1": 0.488, "2": 0.516, "3": 0.479, "4": 0.524, "5": 0.571, "6": 0.464}, "thermal_diffusivity_at_300_k_mm2_per_s": 0.254, "by_temperature_w_per_m_k": {"100 K": 0.305, "150 K": 0.383, "200 K": 0.438, "250 K": 0.478, "300 K": 0.507, "400 K": 0.545, "500 K": 0.567, "600 K": 0.58}, "notes_on_the_results": {"cautions": ["In cells 4 and 6, some interpolated modes away from Γ are imaginary, and are left out."]}}, "minimum_thermal_conductivity": {"method": "Cahill and Pohl's formula, for comparison, with the speeds of sound from Voigt's averages of VASP's r²SCAN+rVV10 elastic constants. For those a learned potential proposed how the ions follow a strain.", "known_error": "For about 75 oxides and nitrides, the value at 300 K was a median 1.0 times the measured one, and 0.7 to 1.6 for eight in ten. Such cells' Young's moduli average about a fifth under the measured ones, so the speeds are probably a tenth low.", "longitudinal_and_transverse_speeds_km_per_s": [3.64, 1.88], "at_300_k_w_per_m_k": 0.62, "at_high_temperature_w_per_m_k": 0.65}, "thermodynamics": {"method": "Our harmonic sums over the same r²SCAN+rVV10 modes of our DFT code, at constant volume.", "known_error": "They weren't checked against measurements. They leave out anharmonicity, expansion, the glass transition and the configurational entropy.", "heat_capacity_j_per_g_k": {"100 K": 0.146, "150 K": 0.198, "200 K": 0.238, "250 K": 0.267, "300 K": 0.289, "400 K": 0.318, "500 K": 0.336, "600 K": 0.346}, "vibrational_entropy_at_300_k_j_per_k_and_mole_of_atoms": 24.0, "zero_point_energy_mev_per_atom": 64.3}, "vibrations": {"method": "Our sums over the same harmonic r²SCAN+rVV10 modes and Allen–Feldman diffusivities of our DFT code, with the cells pooled. A participation ratio is 1 where all atoms share a mode's energy equally.", "known_error": "They weren't checked against measurements. In four cells of various glasses, VASP's wavenumbers agreed within about 5 cm⁻¹ (root mean square). So small a cell describes the lowest band poorly, and overstates a localised mode's participation ratio.", "columns": ["per cent of the modes", "their mean diffusivity in mm²/s", "per cent of the conductivity at 300 K", "their mean participation ratio at Γ", "per cent of the infrared intensity at Γ, by the Born charges of every cell"], "by_wavenumber_per_cm": {"0 to 50": [4.8, 0.545, 13.3, 0.22, 0.3], "50 to 100": [12.4, 0.356, 22.3, 0.24, 1.2], "100 to 150": [11.1, 0.264, 14.5, 0.29, 2.4], "150 to 200": [8.8, 0.2, 8.5, 0.36, 3.2], "200 to 250": [7.8, 0.193, 6.9, 0.34, 4.3], "250 to 300": [7.2, 0.227, 7.2, 0.3, 7.8], "300 to 350": [7.0, 0.245, 7.1, 0.3, 9.0], "350 to 400": [6.2, 0.208, 5.1, 0.27, 6.4], "400 to 450": [5.4, 0.186, 3.7, 0.21, 5.5], "450 to 500": [3.7, 0.116, 1.5, 0.13, 4.1], "500 to 550": [3.1, 0.116, 1.1, 0.1, 6.9], "550 to 600": [2.6, 0.163, 1.2, 0.12, 10.4], "600 to 650": [3.4, 0.196, 1.7, 0.15, 10.0], "650 to 700": [4.0, 0.215, 2.0, 0.16, 10.6], "700 to 750": [3.1, 0.272, 1.7, 0.19, 9.2], "750 to 800": [2.3, 0.298, 1.3, 0.18, 3.4], "800 to 850": [2.3, 0.158, 0.6, 0.14, 2.2], "850 to 900": [3.1, 0.076, 0.3, 0.09, 1.9], "900 to 950": [1.7, 0.045, 0.1, 0.06, 1.2], "950 to 1000": [0.2, 0.012, 0.0, 0.02, 0.2]}}, "dielectric_response": {"method": "Perturbation theory in r²SCAN+rVV10 by our DFT code, on a shifted 2×2×2 mesh, with the ions' part from the harmonic modes at Γ. One soft mode can dominate that part in a cell, so these are medians over every cell.", "known_error": "These weren't themselves checked against measurements. In 356 oxide cells both constants were a median 2% above those of a method in VASP, whose static constant erred by about 25% against measured oxides. That one was 1.6 to 1.8 times too high for five of nine films with much La or Zr, and only 0.4 to 0.6 of the four highest measured constants, those of Nb₂O₅, SrTa₂O₆, LaLuO₃ and a bismuth borate.", "electronic_dielectric_constant": 3.67, "static_dielectric_constant": 15.7, "mean_born_charges_e": {"Ba": 2.85, "O": -2.24, "Ta": 5.27}}, "run_times": ["r²SCAN+rVV10 relaxation, perturbation theory with a field and Allen–Feldman sums in our DFT code, 6 runs (101 to 103 atoms): 624 to 714 s each on 16 vCPUs (AMD EPYC)."]}